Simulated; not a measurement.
{"reaction": "[Sc(C₄H₄O₆)(H₂O)₄]⁺ ⇌ [Sc(C₄H₃O₆)(H₂O)₄] + H⁺", "what": "Loss of a proton from Sc(III) with 1 × L-tartrate, at a net charge of +1", "ligand": {"name": "L-tartrate", "as_a_neutral_molecule": "C₄H₆O₆", "SMILES_without_its_movable_protons,_and_with_its_donors_numbered": "[O-:2]C(=[O:3])[C@H]([O-:1])[C@@H]([O-:6])C([O-:4])=[O:5]"}, "about": "An equilibrium in water at 25 °C and infinite dilution, of the sort that decides what wet etches, cleans and polishes dissolve and keep in solution. A complex here has one central atom, and is given in its lowest form found, with whatever number of bound waters that has. Ions and ligands are crossed to fill series, so many of these species would really precipitate, polymerise or react further, or form too slowly to be seen, and none of that is considered.", "series": ["Loss of a proton from M(III) with 1 × L-tartrate, at a net charge of +1", "Loss of a proton from Sc(III) with 1 × L, at a net charge of +1", "Loss of a proton from Sc(III) with n × L-tartrate, at a net charge of +3 − 2n", "Loss of a proton from Sc(III) with 1 × L-tartrate, at a net charge of q"], "method": {"solvent": "There are two models of the water, both inside a continuum. The fuller one gives each solute 12 explicit outer waters, beyond any that are bound to its centre. The other has no outer waters. The continuum has no hydrogen bonds, and hydrates small or highly charged ions too weakly, so without outer waters a reaction that neutralises charge is often too favourable by many powers of ten.", "structures": "The learned potential OrbMol-v2, with a cheap continuum and corrections from DFT, searched the number of bound waters, the donors, the protons' places, the shape and the conformation. The lowest forms were then relaxed in B3LYP-D4 by PySCF, in C-PCM water with SMD's radii, with def2-SVP on H to F, def2-TZVP on heavier atoms (less the main groups' f functions), and diffuse functions on N, chalcogens and halogens. They were ranked by their free energy in ωB97M-V, the main method, less 8 kJ/mol for each bound water, which is our estimate of its gain from outer waters. The lowest was given outer waters, as were any close second and any likely form with one or two more bound waters, which may last only among outer ones. The lowest of those was then taken, by that method and the potential's vibrations, or by DFT's own where those were in doubt. It's used in every method. The model with no outer waters uses the form from which that cluster was begun, which needn't be its own lowest. Except under its clusters, a species is described below as it is with no outer waters.", "outer_waters": "The learned potential searched about 250 arrangements of the outer waters on that form, and B3LYP-D4 relaxed the whole of the likeliest cluster in which the solute keeps its protons and ligands. Its vibrations are from one-sided differences of DFT's forces, less the potential's estimate of their anharmonic error. A solute X has the chemical potential of X(H₂O)₁₂, less that of (H₂O)₁₂ at a twelfth of the liquid's concentration. One minimum so stands for the liquid's many arrangements. Bound waters may come off as it relaxes, which leaves more than 12 outer ones, and those further ones are subtracted at water's own chemical potential. The solute's conformation isn't searched again among the waters, so it may keep an inner hydrogen bond that they would really open. A free ligand, or an ion with only water's ligands, usually has the mean of two or three independent searches. Any CCSD(T) value with outer waters is ωB97M-V's, plus what CCSD(T) changes in the reaction without them, in which each proton is for this counted as H₃O⁺ less H₂O. There is none if a species has another form among the waters.", "free_energies": "All methods share the terms for nuclear motion: a rigid rotor with B3LYP-D4's unscaled harmonic vibrations, from differences of its forces, with Grimme's free-rotor entropy for modes under about 100 cm⁻¹. Small imaginary wavenumbers, which waters' nearly free turns often give, count as real. The terms include the spin's multiplicity and the symmetry number, which for a complex and its clusters is that of its donors on the nearest ideal polyhedron, halved if it's chiral and its ligand isn't. A linear complex has the whole molecule's, if that is larger. Other forms, conformers and orbital degeneracy aren't counted. Solutes are at 1 mol/L, and water is the pure liquid.", "energies": "Final energies are single points by PySCF, in the def2-TZVPD basis with density fitting, in SMD's continuum of water at 25 °C, with SMD18's radii for Br and I and at least 2 Å for each metal. Elements past Kr have def2's scalar-relativistic core potentials, and there is no other relativity, no spin–orbit coupling and no counterpoise correction. The second continuum is C-PCM, with 1.2 times the van der Waals radii (1.32 Å for H, and at least 2.4 Å for metals) and no surface tensions. The values in a vacuum are on the same structures. There most ions with two or more negative charges don't bind their last electrons, which only the basis holds in.", "water": "With outer waters, a water molecule's chemical potential is the step from (H₂O)₁₂ to (H₂O)₁₃, by the means of about 16 searches of each. Without them, it's that of one molecule in the continuum, at 55.34 mol/L.", "protons": "With outer waters, the proton's chemical potential is calculated, as the step from (H₂O)₁₂ to H⁺(H₂O)₁₂. Without them it isn't calculated: its hydration free energy is −1112.5 kJ/mol, which Tissandier and colleagues derived from measurements (as given by Kelly, Cramer and Truhlar, J. Phys. Chem. B 111, 408).", "properties": "Charges, spins and Wiberg's bond orders are of ωB97M-V's orbitals in SMD, in intrinsic atomic orbitals that are built on the free atoms' Hartree–Fock orbitals. The frontier levels are that calculation's too, where the lowest empty one is often a diffuse state, and the dipole is about the centre of mass.", "tests": "Of 464 species that were searched again with twice the starts, 13 came out over 14 kJ/mol lower with outer waters, which is 2.5 powers of ten in a constant, and 13 as much higher. The largest fall was 25 kJ/mol. Of 925 searches of outer waters on ions that had several, 1 ended over 25 kJ/mol above their middle one, or the lower of two. Such a stray is left out, but wouldn't be noticed in a complex with a ligand, which nearly always has only one. In 189 reactions with no outer waters, ωB97M-V/def2-QZVPPD was 2.9 kJ/mol from the main method on average (4.2% of their free energies' mean size). In 189 reactions with no outer waters, ωB97M-V by Psi4 was 0.9 kJ/mol from the main method on average (1.3% of their free energies' mean size).", "runs": "The runs below include those on rival forms, whose warnings needn't apply to the forms that are used."}, "results": [{"model": "with 12 outer waters", "equation": "[Sc(C₄H₄O₆)(H₂O)₄]⁺ ⇌ [Sc(C₄H₃O₆)(H₂O)₄] + H⁺", "known_error": "Against 183 pKa values of complexes and oxoacids that were measured, or follow from measured constants, ωB97M-V's values with 12 outer waters were 1.6 powers of ten off on average (26% of their mean size), with a mean error of −0.3. The other methods' average misses were: PBE0-D3(BJ) 2.2, r²SCAN-D4 2.6, CCSD(T) 2.1 (on 81). Between like-charged cases that differ only in the ion or the ligand, the 1548 changes were off by 55% of their measured mean size, and 90% of the 1221 of a power of ten or more had the right sign. Within one oxidation state, the 563 changes were off by 80% of their measured mean size, and 85% of the 362 of a power of ten or more had the right sign. The check of ωB97M-V, whose marks were 2 powers of ten, 50% and 85%, was missed. For the 50 with this case's charges, the mean error was −0.1, with a standard deviation of 2.5. For the 4 with this ion, the mean error was −0.2. For the 9 with this ligand, the mean error was −1.7, with a standard deviation of 3.1.", "scatter": "Independent searches of one solute's outer waters scatter by about 6 kJ/mol, which here is a standard deviation of about 1.4 in the value.", "pKa": {"ωB97M-V": 3.7, "PBE0-D3(BJ)": 2.2, "r²SCAN-D4": 1.0}, "agreement": "The 3 methods agree in sign, and span 2.7, or 73% of ωB97M-V's value. They share the structures and the model of the water, whose errors aren't in that spread."}, {"model": "with no outer waters", "equation": "[Sc(C₄H₄O₆)(H₂O)₄]⁺ ⇌ [Sc(C₄H₃O₆)(H₂O)₄] + H⁺", "known_error": "Against 184 pKa values of complexes and oxoacids that were measured, or follow from measured constants, ωB97M-V's values with no outer waters were 3.7 powers of ten off on average (61% of their mean size), with a mean error of −1.6. The other methods' average misses were: PBE0-D3(BJ) 3.7, r²SCAN-D4 3.6, LC-ωPBE-D3(BJ) 3.8, CCSD(T) 4.3 (on 98). Between like-charged cases that differ only in the ion or the ligand, the 1583 changes were off by 91% of their measured mean size, and 87% of the 1256 of a power of ten or more had the right sign. Within one oxidation state, the 564 changes were off by 118% of their measured mean size, and 85% of the 363 of a power of ten or more had the right sign. The check of ωB97M-V, whose marks were 2 powers of ten, 50% and 85%, was missed. For the 50 with this case's charges, the mean error was −2.6, with a standard deviation of 3.1. For the 4 with this ion, the mean error was −1.9. For the 9 with this ligand, the mean error was −3.4, with a standard deviation of 1.5.", "pKa": {"ωB97M-V": 2.2, "PBE0-D3(BJ)": 4.5, "r²SCAN-D4": 2.6, "LC-ωPBE-D3(BJ)": 5.1}, "agreement": "The 4 methods agree in sign, and span 2.9, or 132% of ωB97M-V's value. They share the structures and the model of the water, whose errors aren't in that spread.", "in_another_continuum": {"ωB97M-V in C-PCM": 0.6}}], "free_energy's_parts_kJ_per_mol": {"ωB97M-V energy in a vacuum": 999.5, "ωB97M-V SMD solvation": 175.3, "the protons' cited hydration": -1112.5, "B3LYP-D4 nuclear motion, with spin and symmetry": -50.0, "total with no outer waters": 12.3, "ωB97M-V change to the model with outer waters": 8.7, "total with 12 outer waters": 21.0}, "species": [{"species": "[Sc(C₄H₄O₆)(H₂O)₄]⁺", "spin": "singlet", "coordination_number": 7, "shape": "pentagonal bipyramidal", "opposite_each_other": ["H₂O and carboxyl O of C₄H₄O₆"], "bonds_to_the_centre": [{"donor": "carboxyl O of C₄H₄O₆", "B3LYP-D4_lengths_Å": [2.052, 2.126], "ωB97M-V_bond_orders": [0.52, 0.44]}, {"donor": "alcohol OH of C₄H₄O₆", "B3LYP-D4_lengths_Å": [2.281], "ωB97M-V_bond_orders": [0.28]}, {"donor": "H₂O", "B3LYP-D4_lengths_Å": [2.182, 2.201, 2.212, 2.221], "ωB97M-V_bond_orders": [0.34, 0.34, 0.33, 0.34]}], "ωB97M-V_charges_e": {"Sc": 1.43, "C₄H₄O₆": -1.2, "H₂O, on average": 0.19}, "the_ligands'_movable_protons_are_on": {"alcohol O, bound to the centre": 1, "alcohol O": 1}, "most_positive_proton": {"on": "O", "ωB97M-V_charge_e": 0.445, "B3LYP-D4_bond_length_Å": 0.97}, "ωB97M-V_levels_eV": {"highest filled": -10.018, "lowest empty": 0.419}, "ωB97M-V_dipole_D": 30.37, "ωB97M-V_SMD_solvation_energy_kJ_per_mol": -534.0, "B3LYP-D4_zero_point_energy_kJ_per_mol": 499.6, "symmetry_number": 1, "searched": {"relaxations by the learned potential": 264, "constitutions ranked by DFT": 32, "forms that DFT began to relax": 9}, "other_forms": [{"form": "[Sc(C₄H₄O₆)(H₂O)₅]⁺", "spin": "singlet", "shape": "square antiprismatic", "donors": {"carboxyl O of C₄H₄O₆": 2, "alcohol OH of C₄H₄O₆": 1, "H₂O": 5}, "the_ligands'_movable_protons_are_on": {"alcohol O, bound to the centre": 1, "alcohol O": 1}, "free_energy_above_it_with_no_outer_waters_kJ_per_mol": {"ωB97M-V": 13.6, "PBE0-D3(BJ)": 19.1, "r²SCAN-D4": 13.0, "LC-ωPBE-D3(BJ)": 20.5}}, {"form": "[Sc(C₄H₄O₆)(H₂O)₃]⁺", "spin": "singlet", "shape": "octahedral", "donors": {"carboxyl O of C₄H₄O₆": 2, "alcohol OH of C₄H₄O₆": 1, "H₂O": 3}, "the_ligands'_movable_protons_are_on": {"alcohol O, bound to the centre": 1, "alcohol O": 1}, "free_energy_above_it_with_no_outer_waters_kJ_per_mol": {"ωB97M-V": 13.9, "PBE0-D3(BJ)": 7.1, "r²SCAN-D4": 15.5, "LC-ωPBE-D3(BJ)": 6.4}}], "B3LYP-D4_harmonic_wavenumbers_cm⁻¹": "63i 21 56 63 77 82 109 117 141 147 159 168 190 196 199 222 230 242 260 272 282 285 303 313 321 337 340 368 375 380 387 407 442 496 512 531 553 560 569 609 641 729 770 864 878 970 1044 1066 1126 1196 1229 1301 1316 1329 1370 1404 1432 1564 1566 1569 1598 1658 1680 3013 3128 3668 3742 3744 3746 3748 3752 3821 3825 3826 3834", "B3LYP-D4_atoms_Å": "Sc 0.000 0.000 0.000; O -0.934 -0.497 -1.843; C -1.341 -1.692 -2.101; O -1.754 -2.085 -3.194; C -1.235 -2.654 -0.907; O -1.259 -1.879 0.297; C 0.087 -3.454 -0.901; O 0.034 -4.466 -1.874; C 1.346 -2.585 -1.081; O 1.371 -1.455 -0.462; O 2.266 -3.024 -1.774; H -2.068 -3.369 -0.914; H 0.168 -3.888 0.114; O -0.015 -0.445 2.166; O 1.663 1.165 0.899; O -1.777 1.136 0.561; O 0.429 1.655 -1.386; H -2.178 -1.674 0.540; H 0.918 -4.504 -2.286; H -0.602 -1.142 2.504; H -0.004 0.258 2.835; H 2.148 0.786 1.651; H 2.331 1.580 0.330; H -2.042 1.318 1.476; H -2.191 1.810 -0.002; H -0.114 1.688 -2.190; H 0.576 2.572 -1.101", "forms_compared_with_outer_waters": {"about": "Each is from its own search, and as DFT left it. Their free energies are by ωB97M-V and the learned potential's vibrations, and are unsure by about 10 kJ/mol. ", "forms": [{"form": "[Sc(C₄H₄O₆)(H₂O)₄]⁺", "spin": "singlet", "shape": "pentagonal bipyramidal", "donors": {"carboxyl O of C₄H₄O₆": 2, "alcohol OH of C₄H₄O₆": 1, "H₂O": 4}, "the_ligands'_movable_protons_are_on": {"alcohol O, bound to the centre": 1, "alcohol O": 1}, "free_energy_kJ_per_mol": 0}, {"form": "[Sc(C₄H₄O₆)(H₂O)₅]⁺", "spin": "singlet", "shape": "square antiprismatic", "donors": {"carboxyl O of C₄H₄O₆": 2, "alcohol OH of C₄H₄O₆": 1, "H₂O": 5}, "the_ligands'_movable_protons_are_on": {"alcohol O, bound to the centre": 1, "alcohol O": 1}, "free_energy_kJ_per_mol": 5}]}, "its_clusters_with_outer_waters": [{"hydrogen_bonds_given_to_the_outer_waters": 7, "hydrogen_bonds_taken_from_them": 4, "ωB97M-V_charge_on_them_e": 0.43, "B3LYP-D4_bonds_to_the_centre_Å": {"carboxyl O of C₄H₄O₆": [2.091, 2.171], "alcohol OH of C₄H₄O₆": [2.278], "H₂O": [2.127, 2.178, 2.228, 2.246]}, "ωB97M-V_chemical_potential_less_that_with_no_outer_waters_kJ_per_mol": -26.7}], "the_first_cluster's_B3LYP-D4_atoms_Å": "Sc 0.000 0.000 0.000; O -0.558 -0.557 -2.023; C -0.960 -1.751 -2.291; O -1.100 -2.216 -3.426; C -1.237 -2.607 -1.045; O -1.473 -1.738 0.055; C -0.048 -3.516 -0.665; O 0.010 -4.623 -1.530; C 1.309 -2.792 -0.622; O 1.336 -1.604 -0.119; O 2.301 -3.390 -1.047; H -2.110 -3.251 -1.221; H -0.246 -3.841 0.375; O -0.537 -0.391 2.145; O 1.418 1.131 1.294; O -1.687 1.375 0.101; O 0.994 1.400 -1.255; H -2.403 -1.364 -0.012; H 0.956 -4.785 -1.708; H -1.061 -1.204 2.224; H -1.091 0.330 2.543; H 1.494 0.829 2.212; H 2.330 1.391 0.990; H -1.939 1.625 1.030; H -1.595 2.223 -0.415; H 0.899 1.356 -2.237; H 1.478 2.232 -1.056; O -1.036 4.088 3.402; H -0.452 4.119 2.602; H -0.433 4.087 4.161; O 3.145 -0.032 -3.859; H 3.232 -0.899 -4.285; H 3.347 -0.192 -2.903; O 0.680 1.115 -3.927; H 0.071 0.421 -3.597; H 1.562 0.665 -4.004; O 0.468 3.829 -3.203; H 0.525 2.932 -3.603; H 0.333 4.443 -3.940; O -3.753 -0.493 -0.299; H -3.261 0.353 -0.231; H -4.388 -0.482 0.433; O -2.107 1.717 2.733; H -2.985 1.604 3.127; H -1.745 2.578 3.081; O -1.308 3.728 -1.103; H -2.072 4.302 -1.260; H -0.736 3.794 -1.908; O 0.420 3.896 1.092; H 0.675 2.956 1.193; H -0.265 3.889 0.385; O 2.282 3.855 -1.046; H 1.710 4.149 -0.306; H 1.770 4.034 -1.864; O 3.713 -0.443 -1.195; H 3.830 0.408 -0.714; H 2.917 -0.846 -0.789; O 5.754 -2.276 -0.826; H 5.288 -3.113 -0.678; H 5.031 -1.615 -0.945; O 3.775 1.914 0.257; H 3.465 2.688 -0.264; H 4.509 2.226 0.808"}, {"species": "[Sc(C₄H₃O₆)(H₂O)₄]", "spin": "singlet", "coordination_number": 7, "shape": "distorted capped trigonal prismatic", "opposite_each_other": ["H₂O and carboxyl O of C₄H₃O₆"], "bonds_to_the_centre": [{"donor": "alcohol O of C₄H₃O₆", "B3LYP-D4_lengths_Å": [2.0], "ωB97M-V_bond_orders": [0.67]}, {"donor": "carboxyl O of C₄H₃O₆", "B3LYP-D4_lengths_Å": [2.122, 2.164], "ωB97M-V_bond_orders": [0.43, 0.4]}, {"donor": "H₂O", "B3LYP-D4_lengths_Å": [2.232, 2.256, 2.271, 2.294], "ωB97M-V_bond_orders": [0.3, 0.29, 0.29, 0.27]}], "ωB97M-V_charges_e": {"Sc": 1.38, "C₄H₃O₆": -2.04, "H₂O, on average": 0.17}, "the_ligands'_movable_protons_are_on": {"alcohol O": 1}, "most_positive_proton": {"on": "O", "ωB97M-V_charge_e": 0.437, "B3LYP-D4_bond_length_Å": 0.971}, "ωB97M-V_levels_eV": {"highest filled": -9.285, "lowest empty": 0.492}, "ωB97M-V_dipole_D": 29.69, "ωB97M-V_SMD_solvation_energy_kJ_per_mol": -358.7, "B3LYP-D4_zero_point_energy_kJ_per_mol": 466.3, "symmetry_number": 1, "searched": {"relaxations by the learned potential": 264, "constitutions ranked by DFT": 32, "forms that DFT began to relax": 9}, "other_forms": [{"form": "[Sc(C₄H₄O₆)(OH)(H₂O)₂]", "spin": "singlet", "shape": "octahedral", "donors": {"carboxyl O of C₄H₄O₆": 2, "alcohol OH of C₄H₄O₆": 1, "H₂O": 2, "OH": 1}, "the_ligands'_movable_protons_are_on": {"alcohol O, bound to the centre": 1, "alcohol O": 1}, "free_energy_above_it_with_no_outer_waters_kJ_per_mol": {"ωB97M-V": 1.7, "PBE0-D3(BJ)": -4.0, "r²SCAN-D4": 5.6, "LC-ωPBE-D3(BJ)": -6.0}}, {"form": "[Sc(C₄H₄O₆)(OH)(H₂O)₃]", "spin": "singlet", "shape": "octahedral", "donors": {"carboxyl O of C₄H₄O₆": 2, "H₂O": 3, "OH": 1}, "the_ligands'_movable_protons_are_on": {"alcohol O": 2}, "free_energy_above_it_with_no_outer_waters_kJ_per_mol": {"ωB97M-V": 17.4, "PBE0-D3(BJ)": 13.5, "r²SCAN-D4": 18.5, "LC-ωPBE-D3(BJ)": 16.2}}], "B3LYP-D4_harmonic_wavenumbers_cm⁻¹": "31 57 64 67 92 103 124 140 146 155 160 166 187 204 216 224 236 244 264 270 277 288 316 320 328 342 349 356 362 381 392 429 503 506 516 519 536 548 567 643 738 765 864 872 971 1043 1111 1134 1188 1288 1304 1321 1331 1391 1439 1557 1562 1574 1593 1625 1644 3004 3027 3654 3750 3752 3754 3755 3830 3831 3832 3833", "B3LYP-D4_atoms_Å": "Sc 0.000 0.000 0.000; O 1.099 1.861 0.108; C 0.369 2.923 0.065; O 0.808 4.082 0.053; C -1.140 2.617 -0.002; O -1.370 1.354 0.540; C -1.646 2.646 -1.471; O -1.688 3.963 -1.978; C -0.849 1.730 -2.418; O -0.485 0.580 -1.982; O -0.624 2.145 -3.566; H -1.688 3.408 0.541; H -2.666 2.217 -1.431; O 2.098 -0.415 -0.830; O -1.594 -1.198 1.056; O 1.019 -0.452 1.934; O -0.016 -2.097 -0.874; H -1.378 3.905 -2.902; H 2.580 -1.209 -0.553; H 2.699 0.332 -0.677; H -2.113 -0.690 1.700; H -1.401 -2.053 1.472; H 0.796 -1.252 2.437; H 1.981 -0.345 2.006; H 0.493 -2.257 -1.684; H -0.871 -2.535 -1.009", "forms_compared_with_outer_waters": {"about": "Each is from its own search, and as DFT left it. Their free energies are by ωB97M-V and the learned potential's vibrations, and are unsure by about 10 kJ/mol. ", "forms": [{"form": "[Sc(C₄H₃O₆)(H₂O)₄]", "spin": "singlet", "shape": "capped octahedral", "donors": {"carboxyl O of C₄H₃O₆": 2, "alcohol O of C₄H₃O₆": 1, "H₂O": 4}, "the_ligands'_movable_protons_are_on": {"alcohol O": 1}, "free_energy_kJ_per_mol": 0}, {"form": "[Sc(C₄H₃O₆)(H₂O)₄]", "spin": "singlet", "shape": "capped trigonal prismatic", "donors": {"carboxyl O of C₄H₃O₆": 2, "alcohol O of C₄H₃O₆": 1, "H₂O": 4}, "the_ligands'_movable_protons_are_on": {"alcohol O": 1}, "free_energy_kJ_per_mol": 6}]}, "its_clusters_with_outer_waters": [{"hydrogen_bonds_given_to_the_outer_waters": 8, "hydrogen_bonds_taken_from_them": 7, "ωB97M-V_charge_on_them_e": 0.16, "B3LYP-D4_bonds_to_the_centre_Å": {"alcohol O of C₄H₃O₆": [2.043], "carboxyl O of C₄H₃O₆": [2.14, 2.205], "H₂O": [2.211, 2.228, 2.27, 2.284]}, "ωB97M-V_chemical_potential_less_that_with_no_outer_waters_kJ_per_mol": -25.1}], "the_first_cluster's_B3LYP-D4_atoms_Å": "Sc 0.000 0.000 0.000; O 1.069 1.928 0.057; C 0.360 2.972 -0.180; O 0.817 4.122 -0.304; C -1.130 2.662 -0.377; O -1.423 1.447 0.238; C -1.444 2.577 -1.905; O -1.407 3.845 -2.520; C -0.506 1.593 -2.616; O -0.325 0.458 -2.065; O 0.037 1.944 -3.681; H -1.734 3.491 0.030; H -2.461 2.149 -1.970; O 2.095 -0.495 -0.764; O -1.573 -1.055 1.251; O 1.025 -0.296 1.937; O -0.211 -2.029 -0.896; H -0.822 3.758 -3.296; H 2.519 -1.323 -0.437; H 2.743 0.207 -0.519; H -2.076 -0.428 1.830; H -1.187 -1.749 1.839; H 0.798 -1.142 2.387; H 2.007 -0.198 2.004; H 0.183 -2.155 -1.808; H -1.150 -2.338 -0.951; O 2.319 0.086 -3.512; H 1.541 0.650 -3.703; H 2.213 -0.138 -2.561; O -2.865 1.047 2.375; H -2.431 1.418 3.158; H -2.345 1.393 1.591; O 3.741 1.647 -0.046; H 4.004 1.837 -0.982; H 2.827 2.011 0.039; O 2.514 4.425 -2.500; H 3.043 5.228 -2.377; H 1.972 4.350 -1.682; O 1.250 -3.904 0.513; H 2.104 -3.430 0.635; H 0.696 -3.257 0.017; O 3.556 -2.426 0.566; H 4.392 -2.748 0.198; H 3.786 -1.700 1.193; O 3.754 -0.126 2.019; H 4.240 0.129 2.818; H 3.948 0.559 1.336; O 0.889 -2.525 -3.270; H 1.461 -1.774 -3.519; H 1.488 -3.246 -2.961; O 4.110 2.170 -2.711; H 3.533 1.466 -3.081; H 3.545 2.979 -2.695; O 0.020 -2.735 2.686; H -0.085 -3.230 3.512; H 0.464 -3.336 2.039; O -2.881 -2.524 -0.707; H -3.144 -3.407 -0.406; H -2.705 -2.015 0.114; O 2.214 -4.664 -2.097; H 3.182 -4.625 -2.047; H 1.911 -4.529 -1.172"}], "run_times": ["a search by a learned potential (OrbMol-v2, with a cheap continuum), with single points and forces by B3LYP-D4 in C-PCM water in PySCF, 2 runs (35 to 36 atoms): 830 to 1,023 s each on 16 vCPUs (AMD EPYC, Intel Xeon).", "relaxation of the likeliest forms by B3LYP-D4 in C-PCM water, in PySCF, 2 runs (29 to 33 atoms): 1,011 to 1,117 s each on 16 vCPUs (AMD EPYC, Intel Xeon).", "a search by a learned potential (OrbMol-v2, with a cheap continuum), with single points by B3LYP-D4 in C-PCM water in PySCF (3 atoms): 18 s on 8 vCPUs (AMD EPYC).", "relaxation of the likeliest forms by B3LYP-D4 in C-PCM water, in PySCF (3 atoms): 17 s on 4 vCPUs (AMD EPYC).", "vibrations by B3LYP-D4 in C-PCM water, in PySCF (3 atoms): 5 s on 4 vCPUs (AMD EPYC).", "def2-TZVPD single points in PySCF, in four functionals in SMD water, and in ωB97M-V also in C-PCM and a vacuum (3 atoms): 11 s on 4 vCPUs (AMD EPYC).", "def2-TZVPD single points in PySCF, in four functionals in SMD water, and in ωB97M-V also in C-PCM and a vacuum, 8 runs (23 to 33 atoms): 553 to 1,572 s each on 8 vCPUs (AMD EPYC, Intel Xeon).", "vibrations by B3LYP-D4 in C-PCM water, in PySCF, 6 runs (23 to 30 atoms): 719 to 1,694 s each on 16 vCPUs (AMD EPYC, Intel Xeon).", "a search of outer waters by a learned potential (OrbMol-v2, with a cheap continuum), 4 runs (62 to 66 atoms): 1,036 to 1,810 s each on 32 vCPUs (AMD EPYC, Intel Xeon).", "relaxation with outer waters by B3LYP-D4 in C-PCM water, in PySCF, 4 runs (62 to 66 atoms): 999 to 1,887 s each on 32 vCPUs (AMD EPYC).", "def2-TZVPD single points in PySCF, in three functionals in SMD water, 4 runs (62 to 66 atoms): 1,117 to 2,091 s each on 32 vCPUs (AMD EPYC).", "vibrations with outer waters by B3LYP-D4 in C-PCM water, in PySCF, 8 runs (62 to 63 atoms): 2,041 to 3,567 s each on 32 vCPUs (AMD EPYC, Intel Xeon).", "a search for forms with more bound waters by a learned potential (OrbMol-v2, with a cheap continuum), with single points by B3LYP-D4 in C-PCM water in PySCF (29 atoms): 106 s on 8 vCPUs (Intel Xeon)."]}